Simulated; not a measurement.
{"formula": "Eu(SO4)F", "space_group": "Pnma", "property": "relaxed structure and formation energy", "method": {"name": "r²SCAN", "program": "dft", "known_error": "On oxides and halides in our tests, it missed measured formation enthalpies by 0.07 eV per atom and volumes by 1% on average. Its competing phases and elements may have used any of our builds. Put on one zero, their energies agreed within 0.13 meV per atom in nine of ten, but about one magnetic run in fifty ended in another state."}, "notes": ["A learned potential took the relaxation's first steps, and DFT finished it. No distortion of lower symmetry was looked for, except any that an order of spins or orbitals brings, so the crystal may be unstable against one.", "The hull is built from a list of measured and predicted phases of these elements, in the same method. Most of those were relaxed by a learned potential and then loosely by DFT, which in a few left the potential's cell as it was.", "A label such as O1 counts that element's sites, in the structure's order.", "Our list of phases has no other structure of this formula, so none was compared.", "r²SCAN puts Eu's filled 4f levels too high, which narrows the gap of a compound of divalent Eu or closes it, and its volume can be 5% too small. It also binds trivalent Eu too weakly, by about 0.6 eV for each Eu atom beyond its usual error, in our test against measurement.", "Beside the open 4f shell of trivalent Ce, Eu or Yb, the gap in r²SCAN usually opens at the 4f levels, and was 4 to 8 times too narrow in our tests on five oxides.", "r²SCAN can choose the wrong magnetic order, or give one to a crystal that really has none."], "caution": "Some of these results are doubtful; see the notes after them.", "values": {"formation_energy_eV_per_atom": -2.471, "energy_above_hull_meV_per_atom": 0, "cohesive_energy_eV_per_atom": 4.95, "band_gap_eV": 0.53, "gap_is_direct": false, "least_direct_gap_eV": 0.54, "density_g_per_cm3": 4.55, "volume_Å3_per_atom": 13.91, "magnetic_order": "ferromagnetic", "kind_of_order_is_decided_in_this_method": false, "net_moment_μB_per_formula_unit": 6.0, "dimensions_of_bonding": 3, "is_polar": false, "nearest_neighbours_Å": {"S–O": 1.45, "Eu–F": 2.24}, "neighbours": {"Eu": "2 F at 2.24 Å and 6 O at 2.35 to 2.61 Å", "S": "4 O (1 at 1.45, 1 at 1.46 and 2 at 1.50 Å)", "O1": "1 S at 1.46 Å and 1 Eu at 2.35 Å", "O2": "1 S at 1.45 Å and 1 Eu at 2.41 Å", "O3": "1 S at 1.50 Å and 2 Eu at 2.37 and 2.61 Å", "F": "2 Eu at 2.24 Å (163° apart)"}, "lowest_mixture_of_other_formulas": [{"formula": "Eu2(SO4)3", "space_group": "C2/c", "share_of_atoms": 0.809, "formation_energy_eV_per_atom": -2.111, "structure_is_by_analogy": true}, {"formula": "EuF3", "space_group": "Pnma", "share_of_atoms": 0.191, "formation_energy_eV_per_atom": -3.992, "structure_is_from": "the Materials Project"}], "energy_above_that_mixture_meV_per_atom": -1}, "structure": {"cell": {"a": 8.513, "b": 7.083, "c": 6.46}, "sites": [["Eu", "4c", 0.0537, 0.25, 0.1546], ["S", "4c", 0.4053, 0.25, 0.8104], ["O", "4c", 0.0149, 0.25, 0.5154], ["O", "4c", 0.2424, 0.25, 0.8775], ["O", "8d", 0.0628, 0.5844, 0.173], ["F", "4c", 0.2933, 0.25, 0.298]], "relaxed_in": "r²SCAN", "before_relaxation": {"source": "a guess, made by putting other elements into another crystal's structure, and relaxing or resizing it with learned potentials", "space_group": "Pnma", "cell": {"a": 8.502, "b": 7.091, "c": 6.482}, "sites": [["Eu", "4c", 0.0538, 0.25, 0.1497], ["S", "4c", 0.4091, 0.25, 0.8175], ["O", "4c", 0.0195, 0.25, 0.512], ["O", "4c", 0.2461, 0.25, 0.8846], ["O", "8d", 0.0609, 0.5839, 0.1812], ["F", "4c", 0.2942, 0.25, 0.3027]]}}, "notes_on_the_results": {"notes": ["Through its 6 O and 2 F, Eu shares edges with 2 Eu and 1 S, and corners with 2 Eu and 4 S. Through its 4 O, S shares an edge with 1 Eu, and corners with 4 Eu.", "The formation energy is relative to distorted bcc Eu (antiferromagnetic in r²SCAN), orthorhombic S₈, O₂ molecules and F₂ molecules.", "The relaxed crystal is itself among the listed phases, one built by analogy with a form of GdSO₄F.", "Its Eu has a moment of about 6 μB, which marks it as trivalent, or nearly so. The real trivalent ion has no moment in its ground state, since its orbital moment, which is left out here, cancels its spin. r²SCAN also puts its one empty majority-spin 4f level at or just above the Fermi level, which closes any real gap or makes it far too narrow.", "The magnetic order is undecided, since the lowest states are too close to rank with confidence.", "The gap depends on the order: in r²SCAN and on the same k-points, another state, with opposed spins and no net moment, has a gap that is 0.06 eV wider.", "A distortion to a lower symmetry strains the crystal by up to 0.7% and shifts atoms by up to 0.08 Å, which is averaged out in the structure that is given.", "The band gap is indirect, from Γ to a point near k = (0, 0.33, 0.06). Both edges of the gap belong to the majority spin. The least direct gap within one spin lies at Γ. Here k is in the reciprocal axes of the conventional cell."]}, "run_times": {"relaxation_and_ground_state": ["The learned potential PET-OMat, first guess at the structure, which DFT may not use (28 atoms): 8 s on 4 vCPUs (Intel Xeon).", "r²SCAN single point, 5 runs (28 atoms, spin-polarised): from 30 s to 49 s (both of those: 36 k-points, light settings) on 4 vCPUs (Intel Xeon), summing to 3.6 min.", "r²SCAN single point, 18 runs (spin-polarised): from 10 s (56 atoms, 16 k-points, light settings) to 57 s (28 atoms, 96 k-points) on 16 vCPUs, summing to 8.1 min.", "r²SCAN relaxation, 5 runs (spin-polarised): from 30 s to 2.9 min (both of those: 56 atoms, 48 k-points, 2 steps) on 16 vCPUs, summing to 6.0 min.", "r²SCAN single point with band energies, 2 runs (28 atoms, 96 k-points, spin-polarised): 26 s (bands at 130 k-points) and 50 s (bands at 25 k-points) on 16 vCPUs.", "Together these used 4.3 vCPU-hours."]}}